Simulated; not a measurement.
{"formula": "WMnNi14", "space_group": "P4/mmm", "property": "relaxed structure and formation energy", "method": {"name": "r²SCAN", "program": "dft", "known_error": "On magnetic metals in our tests, it missed measured formation enthalpies by 0.08 eV per atom and volumes by 2% on average. Its competing phases and elements may have used any of our builds. Put on one zero, their energies agreed within 0.13 meV per atom in nine of ten, but about one magnetic run in fifty ended in another state."}, "notes": ["A learned potential took the relaxation's first steps, and DFT finished it. No distortion of lower symmetry was looked for, except any that an order of spins or orbitals brings, so the crystal may be unstable against one.", "The values with spin–orbit coupling rest on a further run, with no atom moved and the spins started along c. All the others leave it out.", "The hull is built from a list of measured and predicted phases of these elements, in the same method. Most of those were relaxed by a learned potential and then loosely by DFT, which in a few left the potential's cell as it was.", "In our tests the cohesive energies of 22 transition metals missed by 0.4 eV per atom on average, and a compound carries its elements' errors in proportion.", "The states at the Fermi level are averaged over about 0.1 eV.", "A label such as Ni1 counts that element's sites, in the structure's order.", "The formation energy is relative to bcc W, antiferromagnetic δ-Mn (lower in r²SCAN than its usual form) and ferromagnetic fcc Ni.", "Our list of phases has no other structure of this formula, so none was compared.", "r²SCAN can give a metal moments that are too large, or that the real one lacks, and can choose the wrong order."], "structure": {"cell": {"a": 4.996, "c": 7.046}, "sites": [["W", "1a", 0, 0, 0], ["Mn", "1c", 0.5, 0.5, 0], ["Ni", "1b", 0, 0, 0.5], ["Ni", "1d", 0.5, 0.5, 0.5], ["Ni", "2e", 0, 0.5, 0.5], ["Ni", "2f", 0, 0.5, 0], ["Ni", "8r", 0.2494, 0.2494, 0.2557]], "relaxed_in": "r²SCAN", "before_relaxation": {"source": "a calculated one from the Alexandria database", "space_group": "P4/mmm", "cell": {"a": 5.054, "c": 7.067}, "sites": [["W", "1a", 0, 0, 0], ["Mn", "1c", 0.5, 0.5, 0], ["Ni", "1b", 0, 0, 0.5], ["Ni", "1d", 0.5, 0.5, 0.5], ["Ni", "2e", 0, 0.5, 0.5], ["Ni", "2f", 0, 0.5, 0], ["Ni", "8r", 0.2503, 0.2503, 0.2531]]}}, "values": {"formation_energy_eV_per_atom": -0.029, "energy_above_hull_meV_per_atom": 41, "cohesive_energy_eV_per_atom": 4.8, "band_gap_eV": 0.0, "states_at_fermi_level_per_eV_per_atom": 1.12, "unenhanced_sommerfeld_coefficient_mJ_per_K2_per_mol_of_atoms": 2.63, "density_g_per_cm3": 10.01, "volume_Å3_per_atom": 10.99, "magnetic_order": "ferromagnetic", "kind_of_order_is_decided_in_this_method": true, "net_moment_μB_per_formula_unit": 11.22, "formation_energy_with_spin_orbit_eV_per_atom": -0.028, "band_gap_with_spin_orbit_eV": 0.0, "states_at_fermi_level_with_spin_orbit_per_eV_per_atom": 1.13, "dimensions_of_bonding": 3, "is_polar": false, "nearest_neighbours_Å": {"Ni–Ni": 2.46, "Mn–Ni": 2.5, "W–Ni": 2.5}, "neighbours": {"W": "12 Ni (4 at 2.50 and 8 at 2.52 Å) [cuboctahedron]", "Mn": "12 Ni (4 at 2.50 and 8 at 2.53 Å) [cuboctahedron]", "Ni1, Ni2 and Ni3": "12 Ni at 2.46 to 2.50 Å [cuboctahedron]", "Ni4": "2 W at 2.50 Å, 2 Mn at 2.50 Å and 8 Ni at 2.52 Å [cuboctahedron]", "Ni5": "10 Ni at 2.46 to 2.52 Å, 1 W at 2.52 Å and 1 Mn at 2.53 Å [cuboctahedron]"}, "shortest_distances_of_other_pairs_Å": {"W–Mn": 3.53}, "lowest_mixture_of_other_formulas": [{"formula": "Ni", "share_of_atoms": 0.438}, {"formula": "WNi4", "space_group": "I4/m", "share_of_atoms": 0.312, "formation_energy_eV_per_atom": -0.061, "structure_is_from": "the Materials Project"}, {"formula": "MnNi3", "space_group": "Pm-3m", "share_of_atoms": 0.25, "formation_energy_eV_per_atom": -0.203, "structure_is_from": "the Materials Project"}], "energy_above_that_mixture_meV_per_atom": 41}, "run_times": {"relaxation_and_ground_state": ["The learned potential PET-OMat, first guess at the structure, which DFT may not use (16 atoms): 10 s on 4 vCPUs (Intel Xeon).", "r²SCAN single point, 3 runs (16 atoms, spin-polarised): from 28 s (64 k-points) to 33 s (256 k-points, light settings) on 4 vCPUs (Intel Xeon), summing to 90 s.", "r²SCAN single point, 3 runs (spin-polarised): from 23 s (16 atoms, 1,210 k-points) to 2.8 min (64 atoms, 140 k-points) on 16 vCPUs, summing to 5.4 min.", "r²SCAN relaxation, 2 runs (spin-polarised): 27 s (16 atoms, 216 k-points, 4 steps) and 2.7 min (64 atoms, 60 k-points, 5 steps) on 16 vCPUs.", "r²SCAN single point, 6 runs (32 atoms, spin-polarised): from 29 s (128 k-points, light settings) to 4.3 min (432 k-points) on 16 vCPUs, summing to 10 min.", "r²SCAN relaxation (32 atoms, 108 k-points, spin-polarised, 5 steps): 5.2 min on 16 vCPUs (AMD EPYC).", "r²SCAN single point with band energies (16 atoms, 1,210 k-points, bands at 144 k-points, spin-polarised): 96 s on 16 vCPUs (Intel Xeon).", "r²SCAN single point with density of states (16 atoms, 108 k-points, 864-point k-mesh for the density of states, spin-polarised): 17 s on 16 vCPUs (AMD EPYC).", "r²SCAN+SOC single point with density of states (16 atoms, 108 k-points, 864-point k-mesh for the density of states): 67 s on 16 vCPUs (AMD EPYC).", "Together these used 7.3 vCPU-hours."]}}